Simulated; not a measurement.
{"formula": "Mg2OSe", "space_group": "Pmmn", "property": "point defect", "of": {"defect": "Li on Mg's site", "site": ["Mg", "2a", 0.25, 0.25, 0.1697]}, "method": {"name": "DD-RSH-CAM supercell at one k-point, with the atoms held where r²SCAN left them after a search in PBEsol, and corrected for its size", "program": "VASP 6.6.1, with our DFT code for the band gap and the permittivities, and pydefect 0.10.1 for the correction", "known_error": "Four deep acceptors' levels were 0.4 to 1.2 eV deeper than measured."}, "notes": ["Only the nearest neighbours are listed, so longer bonds may be left out.", "The remaining notes are on the crystal's structure and ground state.", "The gap in r²SCAN is typically 20 to 30% too narrow, by our tests."], "caution": "Some of these results are doubtful; see the notes after them.", "structure": {"origin_choice": 2, "cell": {"a": 3.684, "b": 4.047, "c": 8.092}, "sites": [["Mg", "2a", 0.25, 0.25, 0.1697], ["Mg", "2b", 0.25, 0.75, 0.4538], ["O", "2a", 0.25, 0.25, 0.4237], ["Se", "2a", 0.25, 0.25, 0.8339]], "relaxed_in": "r²SCAN", "starting_structure": "a calculated one from the Alexandria database"}, "values": {"host_band_gap_eV": 4.28, "stable_charges": [0, -1], "transition_levels": [{"charges": "0/-1", "above_valence_band_eV": 0.05, "below_conduction_band_eV": 4.23, "kind": "shallow acceptor"}]}, "ground_state": {"method": "r²SCAN", "program": "our DFT code", "energy_above_hull_meV_per_atom": 71, "magnetic_order": "none"}, "notes_on_the_results": {"notes": ["Charges from +1 to −1 were calculated, in a supercell of 64 atoms whose images lie 10.9 Å apart. There, at one mean-value k-point, away from Γ, VASP relaxed ten defect structures with PBEsol, and then, with r²SCAN, the best at each charge that the defect held. A relaxation stops, often at its first step in the second functional, once it is predicted to gain under 4 meV more in the first or 8 meV in the second, and that gain is counted. One that runs out of steps may have up to 50 meV left. The size correction (after Kumagai and Oba) uses a static permittivity of 12.6 to 15.2 by axis. Of two sites it is on the one that is lowest at a charge of −1, by 0.26 eV in PBEsol. Its other charges were started only there, and on another site its levels may differ.", "VASP then ran DD-RSH-CAM on two of the defect's structures and on the perfect cell, with the atoms held. Those are the states that were stable in r²SCAN or might become so, and the hybrid hasn't tested any other charge. The valence-band top is the perfect cell's highest level, moved by r²SCAN's step from its k-point to the true top, and the gap of 4.3 eV is DD-RSH-CAM's by our DFT code. DD-RSH-CAM's share of exact exchange falls from 100% at short range to 21% at long range, which is the inverse of the crystal's electronic permittivity, and is half way between at 0.4 Å.", "As the Fermi level rises through the gap, the defect's charge goes from 0 to −1. (0/−1) is shallow: no deeper state of its hole was found, and a hydrogen-like model with a calculated band mass of 0.68 free-electron masses binds it by roughly 0.047 eV. No positive state was found to be stable in the gap.", "Counting from the valence-band top, the study from r²SCAN's energies, in HSE06's gap of 3.6 eV, has (0/−1) shallow, about 0.047 eV from the valence-band top by a hydrogen-like model.", "At a charge of −1, it has 1 O at 2.02 Å and 5 Se at 2.76 to 2.84 Å, where Mg had 1 O at 2.06 Å and 5 Se at 2.73 Å.", "In DD-RSH-CAM some of the charge is in a band at a charge of 0, so that state is left out.", "These further numbers aren't settled. A state at a charge of 0 isn't counted, since some of the charge is in a band. If it is counted, then by DD-RSH-CAM's own states, at 0 and −1, (0/−1) lies 0.61 eV above the valence-band top. The energy of so spread a hole depends on the cell. At its one k-point, the perfect crystal's highest filled level lies 0.03 eV below the valence-band top, and the hole gains up to 0.39 eV by exchange with itself.", "A shallow level's depth isn't the hybrid's own, since the model takes its mass and permittivity from the study in r²SCAN. In our tests on nine oxides of Zn, Cd or main-group metals, DD-RSH-CAM's gap was always wider than the measured one, by 0.7 eV on average. So this gap may be too wide, and levels may lie nearer one edge or both than is given."]}, "run_times": {"this_property": ["Our DFT code, r²SCAN DFPT permittivity and Born charges with their ground state (8 atoms, 72 k-points, 500-point k-mesh for the density and further k-points of its own for the field's response): 94 s on 4 vCPUs (AMD EPYC).", "Our DFT code, RPA@r²SCAN dielectric matrix at one q-point with its ground state (8 atoms, 4 k-points, 1,083 empty bands, 150 eV screening cutoff): 11 s on 16 vCPUs (Intel Xeon).", "Our DFT code, DD-RSH-CAM single point (8 atoms, 75 k-points): 9 s on 16 vCPUs (AMD EPYC 9R45).", "Our DFT code, DD-RSH-CAM's screened stand-in single point with band energies (8 atoms, 75 k-points, bands at 3 k-points): 34 s on 16 vCPUs (Intel Xeon).", "Our DFT code, r²SCAN single point (8 atoms, 72 k-points): 5 s on 4 vCPUs (Intel Xeon 6975P-C).", "Our DFT code, HSE06 single point with band energies (8 atoms, 75 k-points, bands at 3 k-points): 28 s on 16 vCPUs (Intel Xeon).", "Our DFT code, r²SCAN single point with band energies (8 atoms, 160 k-points, bands at 4 k-points): 5 s on 4 vCPUs (AMD EPYC 9R45).", "Our DFT code, r²SCAN DFPT Γ-point phonons, permittivity and Born charges with their ground state (8 atoms, 72 k-points, 500-point k-mesh for the density and further k-points of its own for the field's response): 26 s on 16 vCPUs (AMD EPYC).", "pydefect, finite-size charge corrections, 11 runs: 2 to 3 s each on 4 vCPUs (AMD EPYC), summing to 25 s.", "Its runs, timed or not, include those on the perfect crystal, and the semilocal search for the defect's structures."]}}